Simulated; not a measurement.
{"formula": "Ba5Cr5O14", "space_group": "C2/m", "property": "refractive index and optical absorption", "method": {"name": "r²SCAN+U by independent particles, moved to HSE06's gap, without excitons, local fields, phonons or spin–orbit coupling", "program": "dft", "known_error": "We have no test on magnets, and in our tests on 54 other crystals with direct gaps over 1.2 eV, it missed the refractive index measured below the gap by 3% on average."}, "notes": ["HSE06 can hold up moments and open a false gap in a compound that is really a metal, as many with one d electron or a mixed valence are.", "The onsets share the error of HSE06's gap. In our tests on 44 magnetic insulators of 3d metals, HSE06 missed the measured gap, mostly an edge of absorption, by 0.7 eV on average, and was usually too wide.", "Coordinates of k are in the reciprocal axes of the conventional cell.", "The remaining notes are on the crystal's structure and ground state.", "In our tests on oxides, the gap in r²SCAN with a U missed measured ones by 0.5 eV on average, and was about as often too wide as too narrow.", "r²SCAN+U can choose the wrong magnetic order, or give one to a crystal that really has none.", "With a U, an order of the d orbitals can distort a crystal far more than it really does."], "caution": "Some of these results are doubtful; see the notes after them.", "structure": {"cell": {"a": 9.958, "b": 5.726, "c": 11.945, "beta": 90.3}, "sites": [["Ba", "2a", 0, 0, 0], ["Ba", "4i", 0.332, 0, 0.5781], ["Ba", "4i", 0.3346, 0, 0.2304], ["Cr", "2c", 0, 0, 0.5], ["Cr", "4i", 0.0038, 0, 0.2899], ["Cr", "4i", 0.332, 0, 0.8665], ["O", "4i", 0.1529, 0, 0.3972], ["O", "4i", 0.1658, 0, 0.8064], ["O", "4i", 0.3324, 0, 0.008], ["O", "8j", 0.0723, 0.2241, 0.6004], ["O", "8j", 0.0842, 0.2498, 0.1918]], "relaxed_in": "r²SCAN+U (U = 1 eV on Cr)", "starting_structure": "a calculated one from the Materials Project"}, "values": {"refractive_index_at_long_wavelengths": 2.08, "electronic_permittivity": 4.34, "refractive_index_at_589_nm": 2.33, "refractive_index_at_589_nm_by_polarisation": {"along b": 2.1, "at 31° from a": 2.11, "at 32° from c": 2.74}, "birefringence_at_long_wavelengths": 0.181, "birefringence_at_589_nm": 0.644, "abbe_number": null, "onset_of_direct_absorption_at_1_per_μm_eV": 2.0, "onset_above_band_gap_eV": 0.14, "onset_of_direct_absorption_at_10_per_μm_eV": 3.99, "direct_absorption_at_589_nm_per_μm": 4.0, "efficiency_of_an_ideal_solar_cell_0.5_μm_thick_by_direct_absorption_percent": 14.3}, "ground_state": {"method": "r²SCAN+U", "program": "dft", "energy_above_hull_meV_per_atom": 0, "magnetic_order": "ferrimagnetic"}, "notes_on_the_results": {"notes": ["Every transition is moved up by 1.68 eV, which makes the least direct gap 1.89 eV, as in HSE06. The band gap in HSE06 is 1.86 eV, and without phonons nothing is absorbed between the two.", "The transition across r²SCAN+U's least direct gap, at the zone-boundary point k = (1, 0, 0), is forbidden or nearly so: its Kane energy 2|p|²/m is under 0.01 eV. No transition at that point up to 3.0 eV higher has a mean Kane energy of 1 eV.", "Some polarisation reaches 1 per μm at 1.96 eV, and at 2.36 eV all of them do, a spread of 0.40 eV. The first polarisation lies at 44° from a and the last at 36° from a, 81° apart.", "Up to 9 eV, the mean ε₂, smoothed, has peaks of 1.0 at 2.2 eV, 1.6 at 4.2 eV, 5.1 at 6.5 eV and 4.8 at 7.8 eV.", "Light of 589 nm lies above the direct gap, so the index there is the real part of a complex one, which we haven't tested and which can change fast with the wavelength. The mean index doesn't rise from 656 nm to 486, where it is 2.22 and 2.03, so it has no Abbe number.", "Sunlight (AM1.5G) offers 18.1 mA/cm² above the band gap of 1.86 eV, of which a film 500 nm thick on a mirror, with no reflection at its front, absorbs 10.1. With only the radiative loss of a perfect absorber with that gap, a film's efficiency would be 14.3%. That is as uncertain as the absorption near the edge.", "The shift exceeds the gap that it corrects, so the strength of the absorption near the edge is uncertain. Where that absorption is strong, the index is uncertain too, even at long wavelengths. In a magnet one shift for all transitions is crude, and those within an ion's own shell, which colour many such crystals, are missing.", "The remaining notes are on the crystal's structure and ground state.", "The crystal's structure is within 0.1 Å of space group P-3m1.", "The crystal's relaxation began in space group P-3m1 with 24 atoms in the primitive cell, and didn't keep that symmetry."]}, "run_times": {"this_property": ["HSE06 single point with band energies (24 atoms, 30 k-points, bands at 2 k-points, spin-polarised): 1.7 min on 16 vCPUs (AMD EPYC).", "r²SCAN+U single point with independent-particle optics, 2 runs (24 atoms, 120 k-points, spin-polarised): 76 s (1 k-point for the optics, 78 empty bands) and 34 min (123 empty bands) on 16 vCPUs (AMD EPYC).", "Together these used 9.8 vCPU-hours."]}}